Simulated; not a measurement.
{"formula": "Ba2PdPaO6", "space_group": "P4/mmm", "property": "Bader charges", "method": {"name": "r²SCAN, with Bader's analysis of the density", "program": "our DFT code", "known_error": "In our tests on over 100 crystals, our DFT code's and VASP's mean charges of an element differed by 0.01 e in the median, and by about 0.3 e at most, in perchlorates, where our DFT code's match a calculation with all the electrons."}, "notes": ["Sites are numbered by element in the order of the structure's list, and are given only where an element's atoms differ by 0.05 e or more.", "A Bader charge is not an oxidation state: in a salt it's usually smaller, and in an alloy it also counts how the atoms share the space.", "Our own script averages the atoms' charges, and gives any maximum of the density on a bond between two like atoms of a non-metal or metalloid to those atoms.", "Electrons between the atoms, as in an electride, count as an atom's unless the density has a maximum there.", "The values leave out spin–orbit coupling.", "The remaining notes are on the crystal's structure and ground state.", "Few compounds of Pa have been made, so a missing competing phase is likelier than usual."], "values": {"mean_charges_e": {"Ba": 1.58, "Pd": 1.18, "Pa": 2.92, "O": -1.21}, "charges_of_unlike_sites_e": {"O1": -1.3, "O2": -1.15, "O3": -1.19}, "mean_basin_volumes_Å3": {"Ba": 23.3, "Pd": 12.2, "Pa": 15.1, "O": 13.6}}, "structure": {"cell": {"a": 4.321, "c": 8.334}, "sites": [["Ba", "2g", 0, 0, 0.2087], ["Pd", "1c", 0.5, 0.5, 0], ["Pa", "1d", 0.5, 0.5, 0.5], ["O", "2e", 0, 0.5, 0.5], ["O", "2f", 0, 0.5, 0], ["O", "2h", 0.5, 0.5, 0.2447]], "relaxed_in": "r²SCAN", "starting_structure": "a calculated one from the Alexandria database"}, "ground_state": {"method": "r²SCAN", "program": "our DFT code", "energy_above_hull_meV_per_atom": 38, "magnetic_order": "none"}, "run_times": {"this_property": ["Our DFT code, r²SCAN single point with Bader charges (10 atoms, 512 k-points): 34 s on 4 vCPUs (Intel Xeon)."]}}